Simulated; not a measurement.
{"formula": "PrAuIn", "space_group": "P-62m", "property": "surface energy and work function", "of": {"face": "(1 1 -2 1)", "terminations": ["2 Au, with 2 Pr at 0.25 Å beneath it as cut", "AuIn, with Pr at 0.51 Å beneath it as cut"]}, "method": {"name": "r²SCAN on a slab", "program": "our DFT code", "known_error": "In our r²SCAN tests, work functions were 0.2 eV too low on average and up to 0.7 (37 faces of 16 crystals), and five elements' mean surface energies within 21% of measurement; compounds' are untested."}, "notes": ["The surface stress is rough: in our test on one face of a metal, it went from 0.8 to 1.9 N/m with the mesh and the thickness.", "The cut breaks 11.6 Pr–In (3.39 to 3.51 Å), 9.0 Pr–Au (3.17 to 3.21 Å), 6.4 Au–In (2.87 to 2.98 Å) and 2.6 In–In (3.37 Å) bonds per nm², for the two new faces together.", "The slab's two sides differ, so its energy and stress are their means, and any pair of numbers is in the order of the terminations.", "The slab is bare and stoichiometric. A learned potential (PET-OMat) chose its cut and starting positions, from which r²SCAN relaxed it, with its middle held. A reconstruction may have been missed, and no other thickness was tried.", "The values leave out spin–orbit coupling.", "The remaining notes are on the crystal's structure and ground state.", "Pr is calculated as trivalent, with its 4f electrons held in the core, so their moment and levels are left out. Its PAW file is pslibrary's, regenerated with an added f projector that was set by agreement with VASP.", "The ground state's values with spin–orbit coupling are our DFT code's without it, plus the changes that VASP finds in r²SCAN, since our DFT code can't add it with our PAW files that hold 4f electrons in the core."], "caution": "The crystal's structure or ground state is in some doubt; see the notes after the results.", "structure": {"cell": {"a": 7.801, "c": 4.226}, "sites": [["Pr", "3f", 0.411, 0, 0], ["Au", "1a", 0, 0, 0], ["Au", "2d", "1/3", "2/3", 0.5], ["In", "3g", 0.7503, 0, 0.5]], "relaxed_in": "r²SCAN", "starting_structure": "a measured one from the Crystallography Open Database", "slab": {"atoms": 36, "thickness_A": 11.5, "surface_cell": {"a": 8.87, "b": 8.87, "gamma": 99.2}}}, "values": {"mean_surface_energy_J_per_m2": 0.99, "work_function_eV": [3.39, 3.92], "mean_tensile_surface_stress_averaged_over_directions_N_per_m": 1.2, "outer_atoms_move_out_from_slab_middle_A": [{"Au": -0.2}, {"In": -0.07, "Au": -0.11}]}, "ground_state": {"method": "r²SCAN", "program": "our DFT code", "energy_above_hull_meV_per_atom": 0, "magnetic_order_without_4f_moments": "none"}, "notes_on_the_results": {"notes": ["Another cut of this face gives 1.06 J/m², as the mean of its two sides.", "The remaining notes are on the crystal's structure and ground state.", "Learned potentials relaxed some other structures of this formula and put them higher, and DFT didn't calculate them, so one may still be lower."]}, "run_times": {"this_property": ["The learned potential PET-OMat, first guess at the structure, which DFT may not use (9 atoms): 10 s on 4 vCPUs (AMD EPYC).", "The learned potential PET-OMat, screening and relaxations of candidate slabs, 3 runs (at most 112 atoms): from 17 s (1 face) to 3.0 min (10 faces) on 16 vCPUs, summing to 3.8 min.", "Our DFT code, r²SCAN relaxation in a fixed cell, 4 runs (cell with vacuum): from 33 s (27 atoms, 25 k-points, 4 steps) to 10 min (72 atoms, 15 k-points, 5 steps) on 16 vCPUs (Intel Xeon), summing to 14 min.", "Our DFT code, r²SCAN single point, 5 runs: from 47 s (27 atoms, 49 k-points, cell with vacuum) to 12 min (72 atoms, 28 k-points, cell with vacuum) on 16 vCPUs (Intel Xeon), summing to 19 min.", "Our DFT code, r²SCAN single point, 3 runs (9 atoms): from 45 s (784 k-points) to 3.0 min (1,127 k-points) on 4 vCPUs (Intel Xeon), summing to 6.4 min.", "Together these used 10 vCPU-hours.", "These runs were for 4 cuts of its faces together."]}}